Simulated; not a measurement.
{"formula": "Ag2TaF8", "space_group": "C2/m", "property": "plasma frequency and Fermi velocity", "method": {"name": "r²SCAN+rVV10", "program": "The DFT code and BoltzTraP2 26.3.1", "known_error": "In our tests on 28 metals, its plasma frequencies missed the measured ones by 13% in the median and were mostly too high, most of all in the magnets Fe and FeSn, at 1.7 and 2.6 times the measured."}, "notes": ["BoltzTraP2 interpolated the bands from 1045 irreducible k-points. The sums over the Fermi surface are at 300 K, without spin–orbit coupling. The plasma frequency is Drude's, unscreened. All electrons are taken to have one mean free path λ, which isn't calculated. Correlations that make electrons heavier are left out.", "These are the figures of the magnetic order that is given, and can change much with that order.", "The remaining notes are on the crystal's structure and ground state.", "Without a U, r²SCAN+rVV10 can turn an insulating oxide or halide with moments into a metal.", "r²SCAN+rVV10 can give a metal moments that are too large, or that the real one lacks, and can choose the wrong order."], "caution": "Some of these results are doubtful; see the notes after them.", "structure": {"cell": {"a": 9.529, "b": 7.672, "c": 4.452, "beta": 104.98}, "sites": [["Ag", "4i", 0.3638, 0, 0.6791], ["Ta", "2a", 0, 0, 0], ["F", "4i", 0.1257, 0, 0.7311], ["F", "4i", 0.3922, 0, 0.1993], ["F", "8j", 0.1191, 0.1776, 0.2368]], "relaxed_in": "r²SCAN+rVV10", "starting_structure": "a calculated one from the Alexandria database"}, "values": {"plasma_frequency_eV": 1.62, "rms_fermi_velocity_1e5_m_per_s": 3.66, "resistivity_times_mean_free_path_1e-16_ohm_m2": 68.2, "lowest_plasma_frequency_eV": 0.03, "highest_plasma_frequency_eV": 2.8, "resistivity_times_mean_free_path_along_best_axis_1e-16_ohm_m2": 22.8, "resistivity_times_mean_free_path_along_worst_axis_1e-16_ohm_m2": null, "spin_polarisation_of_current_percent": -100}, "ground_state": {"method": "r²SCAN+rVV10", "program": "dft", "energy_above_hull_meV_per_atom": 41, "magnetic_order": "ferromagnetic", "kind_of_order_is_decided_in_this_method": false}, "notes_on_the_results": {"notes": ["The plasma frequency is 2.80 eV along c, 0.20 normal to the bc plane and 0.03 along b, with a root mean square of 1.62.", "The resistivity times λ is 22.8 × 10⁻¹⁶ Ω m² along c, 4500 normal to the bc plane and over 100000 along b, with a harmonic mean of 68.2. A product of over 999 isn't given as a value, since it is only rough, and the k-mesh's noise can make it far too low.", "The mean plasma frequency is 0.00 eV for the majority spin and 1.62 eV for the minority spin, which add in squares. In these sums the two spins have 0.00 and 0.11 states per eV and atom. With one relaxation time, the current's spin polarisation is 100%, in favour of the minority spin.", "A plasma frequency under 0.2 eV may be mostly the k-mesh's noise.", "Its free electrons move almost only along one direction. Such a metal often opens a gap by a Peierls distortion, which needs a larger cell or less symmetry than the relaxation allows.", "The remaining notes are on the crystal's structure and ground state.", "The magnetic order is undecided, since the lowest states are too close to rank with confidence.", "The ground state's Fermi level lies about 0.5 eV below a gap of about 2.8 eV, with 1 hole between them for every 11 atoms."]}, "run_times": {"this_property": ["r²SCAN+rVV10 single point with band energies, 6 runs (11 atoms, 640 k-points, spin-polarised): from 19 s (bands at 144 k-points) to 39 s (bands at 320 k-points) on 16 vCPUs (AMD EPYC), summing to 3.1 min.", "BoltzTraP2, band interpolation and Boltzmann transport, 3 runs (11 atoms, 4 bands): from 2 s (144 irreducible k-points) to 6 s (1,045 irreducible k-points) on 4 vCPUs (Intel Xeon), summing to 11 s.", "Together these used 51 vCPU-minutes."]}}